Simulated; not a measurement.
{"formula": "Sr2VMoO6", "space_group": "P2/m", "property": "relaxed structure and formation energy", "method": {"name": "r²SCAN+U (U = 1 eV on V and 2.7 eV on Mo)", "program": "our DFT code", "known_error": "On oxides and halides with a U in our tests, it missed measured formation enthalpies by 0.03 eV per atom and volumes by 1% on average. Its competing phases and elements may have used any of our builds. Put on one zero, their energies agreed within 0.13 meV per atom in nine of ten, but about one magnetic run in fifty ended in another state."}, "notes": ["A learned potential took the relaxation's first steps, and DFT finished it. No distortion of lower symmetry was looked for, except any that an order of spins or orbitals brings, so the crystal may be unstable against one.", "The hull is built from a list of measured and predicted phases of these elements, in the same method. Most of those were relaxed by a learned potential and then loosely by DFT, which in a few left the potential's cell as it was.", "The energies of the metals with a U, and of O₂, F₂ and Cl₂, each have a shift that is fitted to measured formation enthalpies.", "A label such as Sr1 counts that element's sites, in the structure's order.", "The formation energy is relative to fcc Sr (ferromagnetic in r²SCAN, unlike the real metal; the moments lower that metal by about 8 meV per Sr atom), V's fitted energy, Mo's fitted energy and O₂'s fitted energy.", "In r²SCAN+U, our DFT code puts Mo₂O₃, of which our lists have no measured sample, 0.2 eV per Mo below a mixture of Mo and MoO₂, with the metal at its fitted energy. VASP, whose U acts on other orbitals, puts it 0.1 eV above. So the energy of a reaction in which trivalent Mo changes its valence is unsure by a few tenths of an eV per Mo, which can bear on the energy above the hull. The U also works against Mo–Mo bonds, and removes the pairs of MoO₂'s measured structure.", "Its gap is called direct or indirect in the zone of the magnetic cell, which is twice as large as the crystal's primitive cell and folds its bands.", "The gap in r²SCAN+U may be too narrow, but a U on Mo or W can also open a gap in a crystal that is really a metal.", "r²SCAN+U can choose the wrong magnetic order, or give one to a crystal that really has none.", "With a U, an order of the d orbitals can distort a crystal far more than it really does."], "caution": "Some of these results are doubtful; see the notes after them.", "structure": {"cell": {"a": 5.544, "b": 3.973, "c": 5.547, "beta": 90.92}, "sites": [["Sr", "1a", 0, 0, 0], ["Sr", "1g", 0.5, 0, 0.5], ["V", "1e", 0.5, 0.5, 0], ["Mo", "1f", 0, 0.5, 0.5], ["O", "1c", 0, 0, 0.5], ["O", "1d", 0.5, 0, 0], ["O", "2n", 0.2398, 0.5, 0.2339], ["O", "2n", 0.256, 0.5, 0.7306]], "relaxed_in": "r²SCAN+U (U = 1 eV on V and 2.7 eV on Mo)", "before_relaxation": {"source": "a calculated one from the Materials Project", "space_group": "Cmmm", "cell": {"a": 8.07, "b": 11.304, "c": 5.654}, "sites": [["Sr", "4e", 0.25, 0.25, 0], ["Sr", "4h", 0.2493, 0, 0.5], ["V", "2a", 0, 0, 0], ["V", "2b", 0.5, 0, 0], ["Mo", "4j", 0, 0.2502, 0.5], ["O", "4f", 0.25, 0.25, 0.5], ["O", "4g", 0.2401, 0, 0], ["O", "8n", 0, 0.1239, 0.2495], ["O", "8n", 0, 0.3741, 0.2508]]}}, "values": {"formation_energy_eV_per_atom": -2.789, "energy_above_hull_meV_per_atom": 18, "band_gap_eV": 0.68, "gap_is_direct": false, "least_direct_gap_eV": 0.7, "density_g_per_cm3": 5.68, "volume_Å3_per_atom": 12.21, "magnetic_order": "antiferromagnetic", "kind_of_order_is_decided_in_this_method": true, "net_moment_μB_per_formula_unit": 0.0, "dimensions_of_bonding": 3, "is_polar": false, "nearest_neighbours_Å": {"Mo–O": 1.9, "V–O": 1.96, "Sr–O": 2.71}, "neighbours": {"Sr1 and Sr2": "12 O at 2.71 to 2.87 Å [SrO₁₂ cuboctahedron]", "V": "6 O (2 at 1.96, 2 at 1.99 and 2 at 2.00 Å) [VO₆ octahedron]", "Mo": "6 O (2 at 1.90, 2 at 1.99 and 2 at 2.00 Å) [MoO₆ octahedron]", "O1": "2 Mo at 1.99 Å (180° apart) and 4 Sr at 2.77 Å", "O2": "2 V at 1.99 Å (180° apart) and 4 Sr at 2.77 Å", "O3 and O4": "1 V at 1.96 to 2.00 Å, 1 Mo at 1.90 to 2.00 Å (V–O–Mo 174°) and 4 Sr at 2.71 to 2.87 Å"}, "shortest_distances_of_other_pairs_Å": {"Sr–V": 3.41, "Sr–Mo": 3.41, "Sr–Sr": 3.89, "V–Mo": 3.89, "V–V": 3.97, "Mo–Mo": 3.97}, "lowest_mixture_of_other_formulas": [{"formula": "Sr3V2O8", "space_group": "R-3m", "share_of_atoms": 0.65, "formation_energy_eV_per_atom": -3.057, "structure_is_from": "the Materials Project"}, {"formula": "SrMoO3", "space_group": "P-1", "share_of_atoms": 0.25, "formation_energy_eV_per_atom": -2.637, "structure_is_from": "the Materials Project"}, {"formula": "Mo2O3", "space_group": "R-3c", "share_of_atoms": 0.083, "formation_energy_eV_per_atom": -1.926, "structure_is_from": "OQMD"}, {"formula": "Mo", "share_of_atoms": 0.017}], "energy_above_that_mixture_meV_per_atom": 18}, "notes_on_the_results": {"notes": ["The crystal's relaxation began in space group Cmmm with 20 atoms in the primitive cell, and didn't keep that symmetry.", "Through its 12 O, each Sr shares faces with 6 Sr, 4 V and 4 Mo, and corners with 12 Sr. Through its 6 O, V shares faces with 8 Sr, and corners with 2 V (V–O–V 180°) and 4 Mo. Through its 6 O, Mo shares faces with 8 Sr, and corners with 4 V and 2 Mo (Mo–O–Mo 180°).", "Another structure of this formula, one built by analogy with a form of Sr₂MnMoO₆, in space group I4/m, lies 10 meV per atom below the crystal. That structure has a formation energy of −2.799 eV per atom and 12.2 Å³ per atom, and is listed with 10 atoms in its primitive cell. On its own mesh of k-points, that structure's gap is 0.7 eV in r²SCAN+U (a full calculation may find another magnetic order, and a gap that differs by about 1 eV).", "The lowest calculated mixture of competing phases rests on the fitted energy of Mo, with which that metal's compounds are usually off by 0.1 eV for each of its atoms, and seldom by over 0.3. Alloys and other metal-rich compounds of Mo are left out in r²SCAN+U, and one of them might lower the mixture.", "Against the structure on which the magnetic orders were first compared, the lowest one's relaxation strains the crystal by up to 1.2% and shifts atoms by up to 0.11 Å.", "Occupations of the d shells' natural orbitals, out of 1 for each spin, with U = 2.7 eV on Mo and 1 eV on V: V, majority 0.89, 0.87, 0.29, 0.23, 0.20 and minority 0.24, 0.22, 0.16, 0.12, 0.11; Mo, majority 0.95, 0.46, 0.42, 0.39, 0.35 and minority 0.37, 0.34, 0.33, 0.30, 0.27.", "The electrons with a U may settle in several states, and this is the lowest that a search found in this cell. The orbitals with a U have less symmetry than the starting structure, and the atoms were free to follow."]}, "run_times": {"relaxation_and_ground_state": ["The learned potential PET-OMat, first guess at the structure, which DFT may not use (20 atoms): 11 s on 4 vCPUs (AMD EPYC).", "Our DFT code, r²SCAN+U single point, 19 runs (20 atoms): from 15 s (90 k-points, light settings) to 3.1 min (90 k-points, spin-polarised, light settings) on 4 vCPUs (Intel Xeon), summing to 13 min.", "Our DFT code, r²SCAN+U single point, 47 runs (spin-polarised): from 7 s (20 atoms, 108 k-points, light settings) to 3.2 min (40 atoms, 240 k-points) on 16 vCPUs, summing to 29 min.", "Our DFT code, r²SCAN+U search for the lowest filling of the orbitals, 3 runs (spin-polarised, light settings): from 68 s (40 atoms, 9 k-points) to 26 min (20 atoms, 3×3×3 k-mesh) on 4 vCPUs (Intel Xeon), summing to 37 min.", "Our DFT code, r²SCAN+U relaxation, 15 runs (spin-polarised): from 37 s (40 atoms, 48 k-points, 8 steps) to 10 min (40 atoms, 96 k-points, 15 steps) on 16 vCPUs (Intel Xeon), summing to 31 min.", "Our DFT code, r²SCAN+U single point, 2 runs (40 atoms, spin-polarised, light settings): 37 s (45 k-points) and 64 s (48 k-points) on 16 vCPUs (Intel Xeon).", "Our DFT code, r²SCAN+U single point (20 atoms, 90 k-points, spin-polarised, light settings): 3.3 min on 4 vCPUs (Intel Xeon).", "Our DFT code, r²SCAN+U single point with band energies, 2 runs (20 atoms, 180 k-points, spin-polarised): 20 s (bands at 24 k-points) and 40 s (bands at 173 k-points) on 16 vCPUs (Intel Xeon).", "Together these used 20 vCPU-hours."]}}